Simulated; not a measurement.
{"formula": "Fe5Co6Al", "space_group": "Immm", "property": "magnetocrystalline anisotropy and orbital moments", "method": {"name": "r²SCAN with spin–orbit coupling, in the projected form, by second variation, summed by tetrahedra, without the spins' canting", "program": "dft", "known_error": "On 20 ferromagnetic metals in our tests, given their measured structures and orders, it had the measured easy direction for 16 and the anisotropy constant within a factor of two for 10, but another order can reverse its sign. r²SCAN has no unique form for spins that can tilt. On 60 random magnets with small cells, in the DFT code but with smearing, older PAW data and coarser k-meshes, the spin–orbit part in its multicollinear form, which we trust less, differed from the projected form's by a median of 21%, and had the other sign for 6."}, "notes": ["The anisotropy field is 2K/M, the magnetic hardness is √(K/μ₀M²), and the bound on the energy product is for a coercivity as large as that field.", "The anisotropy is for 0 K, and includes the dipolar energy. We haven't tested the orbital moments against measurements.", "An element's sites are numbered as they come in the structure.", "The remaining notes are on the crystal's structure and ground state.", "r²SCAN puts the magnetic metals Cr, Fe and Co too low in energy beside many of their compounds, so one that has been made can seem unstable, most of all where that element is among its competing phases.", "r²SCAN can give a metal moments that are too large, or that the real one lacks, and can choose the wrong order."], "values": {"anisotropy_constant_MJ_per_m3": 0.2, "anisotropy_energy_meV_per_magnetic_atom": 0.015, "easy_axis": "c", "direction_is_clear_of_the_k_point_error": true, "anisotropy_field_T": 0.23, "magnetic_hardness_parameter": 0.24, "bound_on_the_energy_product_kJ_per_m3": 348, "spin_magnetisation_T": 2.1, "orbital_moments_μB": {"spins along c": {"Fe1": 0.047, "Fe2": 0.052, "Fe3": 0.052, "Co1": 0.051, "Co2": 0.064, "Al": -0.002}, "spins along b": {"Fe1": 0.051, "Fe2": 0.048, "Fe3": 0.05, "Co1": 0.058, "Co2": 0.061, "Al": -0.002}}}, "structure": {"cell": {"a": 4.015, "b": 5.678, "c": 12.056}, "sites": [["Fe", "2a", 0, 0, 0], ["Fe", "4i", 0, 0, 0.3353], ["Fe", "4j", 0.5, 0, 0.1671], ["Co", "4h", 0, 0.2561, 0.5], ["Co", "8l", 0, 0.2468, 0.169], ["Al", "2d", 0.5, 0, 0.5]], "relaxed_in": "r²SCAN", "starting_structure": "a calculated one from the Alexandria database"}, "ground_state": {"method": "r²SCAN", "program": "dft", "energy_above_hull_meV_per_atom": 1, "magnetic_order": "ferromagnetic"}, "notes_on_the_results": {"notes": ["Spin–orbit coupling is added to the collinear state by second variation. In r²SCAN the spin moments within atomic spheres are Fe1 3.06, Fe2 3.07, Fe3 3.10, Co1 1.74, Co2 1.84, Al −0.09 μB. The magnetic atoms are taken to be those of Fe1, Fe2, Fe3, Co1 and Co2.", "The easiest direction is c. Spins along b cost 0.0153 meV per magnetic atom more, and along a, the hardest, 0.0155. The barrier between the first two is K = 0.196 MJ/m³, to within about 0.011 from the k-points and how they are summed.", "In meV per magnetic atom, the energy along b less that along c is made of +0.0144 from spin–orbit coupling in second variation with smearing, +0.0017 from removing the smearing and −0.0008 from the dipolar fields between the atoms (without a sample's shape). Half the change in each element's spin–orbit energy is Fe +0.0110, Co +0.0032, Al +0.0000. That splits what two elements cause together equally between them, and would add up to the first part if second order were exact.", "Orbital moments are means over a site's atoms, projected on orthogonalised (Löwdin) atomic orbitals, in second variation, and positive where parallel to the atom's spin.", "The dipolar part is summed over the spin density of the run without spin–orbit coupling. It leaves out each atom's field on itself, taking an atom to be all the points that lie nearest to it.", "In its projected form, r²SCAN sees the spin density only along the direction that is being tested, so a tilt of the spins away from that direction has no exchange field. Symmetry lets the spins cant when they lie along some of these directions. The projected form leaves out the energy of that canting, which can exceed the whole anisotropy, and reverse its sign.", "The finest k-mesh has 1,944 points. The directions' energies are summed on it by tetrahedra, which have no smearing but converge more slowly with the k-mesh. The density, the spin and orbital moments and the elements' shares have a Gaussian smearing of 0.1 eV. The PAW data and the cutoff, of 561 eV, are the defaults of the DFT code."]}, "run_times": {"this_property": ["r²SCAN single point (12 atoms, 243 k-points, spin-polarised): 33 s on 4 vCPUs (Intel Xeon).", "NumPy and SciPy, dipolar sum over the spin density: 8 s on 4 vCPUs (Intel Xeon).", "r²SCAN single point with force-theorem magnetic anisotropy, continued from the converged state (12 atoms, 243 k-points, 1,944-point k-mesh for the non-self-consistent bands, spin-polarised): 6.0 min on 4 vCPUs (Intel Xeon).", "Together these used 27 vCPU-minutes."]}}